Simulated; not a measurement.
{"formula": "Cs2LaCeS4", "space_group": "P2/m", "property": "effective masses", "method": {"name": "r²SCAN+rVV10 without spin–orbit coupling or phonons, as the bare bands' conductivity masses, averaged over each edge's carriers at 300 K", "program": "The DFT code and BoltzTraP2 26.3.1", "known_error": "We have no test on magnets or on bands as narrow as its holes', whose masses depend strongly on the functional, and whose real carriers often hop as small polarons."}, "notes": ["A carrier's mass is the harmonic mean over directions.", "The distance to the next band is the least at one k-point, among the states within 0.1 eV of the edge.", "A density-of-states mass is that of one band with both spins which would hold as many carriers.", "The moments are held in their order, which a real crystal may have lost at 300 K. Another order, even of nearly the same energy, can halve or double a heavy mass.", "Values are capped at 50 mₑ. A heavier mass is only rough, and the interpolation's noise can make it far too light.", "Coordinates of k are in the reciprocal axes of the conventional cell.", "The remaining notes are on the crystal's structure and ground state.", "r²SCAN leaves the 4f electron of trivalent Ce at the Fermi level, which can make an insulator a metal. A partly filled 4f shell has several states in r²SCAN, and a calculation can end in one that is up to 0.1 eV per atom above the lowest.", "Beside the open 4f shell of trivalent Ce, Eu or Yb, the gap in r²SCAN+rVV10 usually opens at the 4f levels, and was 4 to 8 times too narrow in our tests on five oxides.", "r²SCAN+rVV10 can choose the wrong magnetic order, or give one to a crystal that really has none."], "caution": "Some of these results are doubtful; see the notes after them.", "structure": {"cell": {"a": 7.42, "b": 4.285, "c": 8.398, "beta": 107.15}, "sites": [["Cs", "1a", 0, 0, 0], ["Cs", "1e", 0.5, 0.5, 0], ["La", "1f", 0, 0.5, 0.5], ["Ce", "1g", 0.5, 0, 0.5], ["S", "2m", 0.232, 0, 0.6889], ["S", "2n", 0.273, 0.5, 0.312]], "relaxed_in": "r²SCAN+rVV10", "starting_structure": "a calculated one from the Alexandria database"}, "values": {"electron_mass_mₑ": 0.68, "electron_masses_by_direction_mₑ": {"at 5° from a": 0.69, "across that direction": 0.68}, "electron_density_of_states_mass_mₑ": 0.94, "effective_density_of_conduction_states_at_300_K_per_cm3": 2.3e+19, "conduction_bottom_at": "zone-boundary point k = (0.5, 0.5, −0.5)", "distance_to_the_next_conduction_band_of_its_spin_eV": 0.0, "distance_to_the_conduction_bottom_of_the_other_spin_eV": 0.05, "hole_mass_mₑ": "over 50", "hole_masses_by_direction_mₑ": {"along b": 26, "at 20° from the normal to the ab plane": "over 50", "at 20° from a": "over 50"}, "hole_density_of_states_mass_mₑ": 14, "effective_density_of_valence_states_at_300_K_per_cm3": 1.4e+21, "valence_top_at": "zone-boundary point k = (0.5, 0.5, −0.5)", "distance_to_the_next_valence_band_of_its_spin_eV": 1.95, "distance_to_the_valence_top_of_the_other_spin_eV": 2.03}, "ground_state": {"method": "r²SCAN+rVV10", "program": "dft", "energy_above_hull_meV_per_atom": 3, "magnetic_order": "ferromagnetic", "kind_of_order_is_decided_in_this_method": false}, "notes_on_the_results": {"notes": ["Two bands of one spin meet at the conduction bottom, to within 5 meV.", "Holes, whose edge lies at the zone-boundary point k = (0.5, 0.5, −0.5): 25.7 mₑ along b, 1100 at 20° from the normal to the ab plane and 2200 at 20° from a, with a harmonic mean of 74. Their density-of-states mass, that of one band with both spins which would hold as many carriers as all their valleys do, is 14.4 mₑ. At the edge's own wavevector, the next band of its spin lies 2.19 eV lower. Among the states within 0.1 eV of the edge, that vertical distance falls to about 1.95 eV. The other spin's edge lies about 2.03 eV lower.", "The gap of these bands, 0.71 eV, is well under HSE06's, 2.89, so their edges may be other states than the real ones, or have other shapes.", "The conduction band may be cerium's 4f, which r²SCAN misplaces.", "The remaining notes are on the crystal's structure and ground state.", "The magnetic order is undecided, since the lowest states are too close to rank with confidence.", "The gap depends on the order: in r²SCAN+rVV10 and on the same k-points, another state, with opposed spins and no net moment, has a gap that is 0.06 eV wider."]}, "run_times": {"this_property": ["r²SCAN+rVV10 single point with band energies, 7 runs (8 atoms, 160 k-points, spin-polarised): from 23 s (bands at 1 k-point) to 81 s (bands at 282 k-points) on 16 vCPUs, summing to 7.6 min.", "BoltzTraP2, band interpolation and Boltzmann transport (8 atoms, 8 bands, 621 irreducible k-points): 37 s on 4 vCPUs (AMD EPYC).", "Together these used 2.1 vCPU-hours."]}}